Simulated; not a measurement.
{"formula": "Sr3Ir2Ga3", "space_group": "Cmcm", "property": "Bader charges", "method": {"name": "r²SCAN, with Bader's analysis of the density", "program": "our DFT code", "known_error": "In our tests on over 100 crystals, our DFT code's and VASP's mean charges of an element differed by 0.01 e in the median, and by about 0.3 e at most, in perchlorates, where our DFT code's match a calculation with all the electrons."}, "notes": ["Sites are numbered by element in the order of the structure's list, and are given only where an element's atoms differ by 0.05 e or more.", "A Bader charge is not an oxidation state: in a salt it's usually smaller, and in an alloy it also counts how the atoms share the space.", "Our own script averages the atoms' charges, and gives any maximum of the density on a bond between two like atoms of a non-metal or metalloid to those atoms.", "Electrons between the atoms, as in an electride, count as an atom's unless the density has a maximum there.", "The values leave out spin–orbit coupling."], "caution": "The crystal's structure or ground state is in some doubt; see the notes after the results.", "structure": {"cell": {"a": 4.325, "b": 11.637, "c": 15.489}, "sites": [["Sr", "4c", 0, 0.1355, 0.25], ["Sr", "8f", 0, 0.4347, 0.1046], ["Ir", "8f", 0, 0.2763, 0.6079], ["Ga", "4c", 0, 0.8294, 0.25], ["Ga", "8f", 0, 0.167, 0.0377]], "relaxed_in": "r²SCAN", "starting_structure": "a calculated one from the Open Quantum Materials Database"}, "values": {"mean_charges_e": {"Sr": 1.31, "Ir": -1.66, "Ga": -0.21}, "charges_of_unlike_sites_e": {"Ga1": -0.62, "Ga2": 0.0}, "mean_basin_volumes_Å3": {"Sr": 20.5, "Ir": 30.6, "Ga": 24.1}}, "ground_state": {"method": "r²SCAN", "program": "our DFT code", "energy_above_hull_meV_per_atom": 21, "magnetic_order": "none"}, "notes_on_the_results": {"notes": ["The remaining notes are on the crystal's structure and ground state.", "The crystal lies 21 meV per atom above another structure of this formula, one from Alexandria in space group Pnma."]}, "run_times": {"this_property": ["Our DFT code, r²SCAN single point with Bader charges (16 atoms, 288 k-points): 24 s on 16 vCPUs (Intel Xeon)."]}}